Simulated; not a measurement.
{"step": "H in the O vacancy → the vacancy + H on a nearby anion, in a cell of charge +1", "site": "a vacancy of O", "place": "1.0 Å into the amorphous Al₂O₃ from interface 2, β-Ga₂O₃(-201) over amorphous Al₂O₃", "stack": "amorphous Al₂O₃ on β-Ga₂O₃(-201)", "series": ["the reactions of one O vacancy (at O229, a vacancy of O) in a stack of amorphous Al₂O₃ on β-Ga₂O₃(-201), by the reagent"], "model": "The clean cell has 270 atoms and is 10.6 × 10.6 Å in the plane. It repeats 14 Å of β-Ga₂O₃ and 11 Å of amorphous Al₂O₃, with no vacuum. The periodic stack has 14 Å of β-Ga₂O₃(-201), at its own lattice, and 11 Å of amorphous Al₂O₃, with two abrupt interfaces and no hydrogen. The glass was melted and quenched between the crystal's faces, with springs to keep the crystal whole, on the learned potential NEP89, and then annealed on the learned potential PET-MAD, while a restraint kept the layers from polarising along the normal. This one was chosen from 8 that r²SCAN relaxed, by their energies, gaps, built-in fields and odd coordinations. r²SCAN aged it by keeping whichever of 350 local disturbances lowered it, and relaxed its atoms and its period. It keeps a mean in-plane tension of 4 GPa, the interfaces' own included. It is one model of many possible local structures. The Al₂O₃ has partly ordered, following the crystal, with its O in five planes, so it is no true glass, though its band edges are taken as the glass's.", "method": "Plane-wave PAW DFT in our DFT code, with waves that fade out about a cutoff of 510 eV and end at 561, the one k-point (¼, ¼, ¼) and 0.01 eV of Gaussian smearing. A model of springs sketched routes for this step, with its possible partners and the sides from which they meet. A learned potential followed those, and proposed 4 routes. The meta-GGA r²SCAN took a single point at each one's top, and relaxed the ends of each, with all atoms free in a fixed lattice. It ran a climbing-image nudged elastic band of five inner images on 1 of them. The screened hybrid HSE06 then relaxed that route's ends and band again. The values in the double range-separated hybrid HISS are single points on HSE06's structures. A charge's periodic images are removed by this study's own solution of Komsa and Pasquarello's model for layered dielectrics. A band edge is the bulk's in the same functional, lined up by the potential in its layer. Every functional's start, top and end were solved with a search for lower electronic states. This is one step at one site of one model, and another mechanism can be lower. The energies have no vibrations, tunnelling or temperature.", "known_errors": "Against 10 measured activation energies of H₂'s reaction with dangling bonds and of the H's loss, with zero-point terms, HSE06 was 0.35 eV off on average (16% of their size). That missed our marks, but beat predicting no change between like cases. The others' mean misses were: HISS 0.36 eV (17%), r²SCAN 0.39 eV (18%). At the Si and Ge of a channel, its barriers counted from H₂ in the gas were on average 0.33 eV too low (21%), and its energies to free an H atom 0.48 eV too high (18%). Some of the measured barriers count from H₂ dissolved in the oxide, which could move that first error by 0.1 eV (6%) either way. Those are all in Si, SiGe, SiC or SiO₂, and no other material's, passivant's or step's energy was checked. In 162 cases drawn at random, a wider search from another seed found a top over 0.1 eV lower in r²SCAN for 11, by up to 1.05 eV (65% of its barrier). In 124 cases, VASP's r²SCAN barrier on the same structures differed by 0.01 eV on average (0.9%).", "conventions": "The reaction energy is the end's less the start's. Each is this route's own local minimum, with the reactants or the products side by side, and their lowest form can lie well under it. Atoms keep their numbers in the clean stack, but for added ones and the site's own H, which follow those, and z runs across the layers. Each near atom is given in one periodic image, so a bond may cross the cell's edge. An IAO charge is an atom's charge in our DFT code's intrinsic atomic orbitals. This thin cell's gap is wider than the bulk's, so it can hold a carrier on atoms that it would leave in a thick layer.", "bonds_in_HSE06": {"broken": ["Ga8–O122", "O139–Al185", "Al151–H271", "Al185–H271"], "formed": ["O122–H271", "Al185–Al192"]}, "barrier_eV": {"HSE06": 2.94, "HISS": 3.18, "r²SCAN": 3.01}, "reverse_barrier_eV": {"HSE06": 0.21, "HISS": 0.25, "r²SCAN": 0.14}, "reaction_energy_eV": {"HSE06": 2.73, "HISS": 2.93, "r²SCAN": 2.86}, "agreement_of_the_functionals": {"spread_of_the_barrier": "0.24 eV, or 8% of HSE06's barrier", "all_give_the_reaction_energy_one_sign": true}, "paths": {"HSE06": {"distance_along_it_angstrom": [0.0, 0.46, 0.97, 1.55, 2.05, 2.68, 3.24], "uncorrected_energy_eV": [0.0, 0.01, 0.25, 1.6, 2.93, 2.79, 2.72], "lengths_angstrom": {"Ga8–O122": [2.03, 2.02, 2.0, 2.04, 2.19, 2.31, 2.46], "O122–H271": [2.64, 2.61, 2.3, 1.73, 1.14, 0.99, 0.98], "O139–Al185": [2.16, 2.53, 2.69, 2.78, 2.83, 2.88, 2.88], "Al151–H271": [1.91, 1.95, 2.33, 2.77, 3.08, 3.39, 3.63], "Al185–Al192": [3.37, 3.26, 3.11, 3.06, 3.06, 2.92, 2.83], "Al185–H271": [1.84, 1.76, 1.74, 1.88, 2.17, 2.64, 3.1], "Al192–H271": [2.12, 2.13, 1.93, 1.86, 1.88, 2.08, 2.21]}}, "r²SCAN": {"distance_along_it_angstrom": [0.0, 0.5, 1.07, 1.56, 2.1, 2.66, 3.15], "uncorrected_energy_eV": [0.0, 0.02, 0.42, 1.73, 3.0, 2.92, 2.85], "lengths_angstrom": {"Ga8–O122": [2.04, 2.03, 2.02, 2.07, 2.23, 2.34, 2.47], "O122–H271": [2.64, 2.58, 2.2, 1.7, 1.11, 0.99, 0.98], "O139–Al185": [2.17, 2.55, 2.7, 2.77, 2.83, 2.86, 2.86], "Al151–H271": [1.91, 1.99, 2.44, 2.79, 3.13, 3.41, 3.63], "Al185–Al192": [3.35, 3.23, 3.09, 3.06, 3.04, 2.91, 2.84], "Al185–H271": [1.84, 1.76, 1.75, 1.93, 2.25, 2.69, 3.11], "Al192–H271": [2.1, 2.07, 1.89, 1.85, 1.9, 2.09, 2.21]}}}, "hydrogen's_vibrations_in_r²SCAN": {"moving_atoms_with_all_others_held": ["H271"], "harmonic_modes_per_cm": {"start": [921, 1161, 1213], "top": [136, 982, 1757], "end": [649, 990, 3383]}, "note": "The top's unstable mode needs atoms that are held here, so it isn't among these, and the top's zero-point term keeps a mode too many.", "zero_point_energy_to_add_eV": {"barrier": {"H": -0.026, "D": -0.018}, "reverse_barrier": {"H": -0.133, "D": -0.094}, "reaction_energy": {"H": 0.107, "D": 0.076}}}, "rates": {"about": "Estimates as (kT/h) exp(−barrier/kT), with any zero-point term above, and with no entropy or tunnelling. They are for atoms that already lie as at that end, so the supply of a reactant isn't in them. A barrier under 0.15 eV has none, nor has a path with no top between its ends, or an end that is held or that lies over a dip. The isotope ratio is from the harmonic partition functions of the modes above. An error of 0.1 eV is a factor of 18 at 125 °C, and of 6 at 400 °C.", "forward at 125 °C": {"log10_per_second": {"HSE06": -24.0, "HISS": -27.0, "r²SCAN": -24.9}, "spread_in_decades": 3.0, "rate_over_that_with_D_for_every_moving_H": 1.0}, "forward at 400 °C": {"log10_per_second": {"HSE06": -8.7, "HISS": -10.5, "r²SCAN": -9.2}, "spread_in_decades": 1.8, "rate_over_that_with_D_for_every_moving_H": 1.0}}, "electrons_in_HSE06": {"gap of β-Ga₂O₃, eV": 4.19, "start": {"iao_charges": {"H271": -0.27, "Al185": 1.23, "Al192": 1.29, "Al151": 1.29, "O122": -0.79}}, "top": {"iao_charges": {"H271": 0.26, "Al185": 0.94, "Al192": 1.19, "Al151": 1.19, "O122": -0.78}, "localised orbitals over the valence edge of β-Ga₂O₃": [{"eV": 2.6, "spin": "both", "filling": 1.0, "largest_shares": {"H271": 0.23, "Al185": 0.18, "O122": 0.1, "Al151": 0.09}}]}, "end": {"iao_charges": {"H271": 0.39, "Al185": 0.94, "Al192": 1.04, "Al151": 1.16, "O122": -0.73}, "localised orbitals over the valence edge of β-Ga₂O₃": [{"eV": 2.55, "spin": "both", "filling": 1.0, "largest_shares": {"Al185": 0.26, "Al192": 0.16, "Al151": 0.12, "O208": 0.06}}]}}, "ends_in_HSE06": {"start": [{"atom": "H271", "bonds_angstrom": {"Al185": 1.841, "Al151": 1.909}, "bond_angles_degrees": [98.9]}, {"atom": "Al185", "bonds_angstrom": {"H271": 1.841, "O208": 1.886, "O127": 1.909, "O254": 1.914, "O135": 2.055, "O139": 2.163}}, {"atom": "Al192", "bonds_angstrom": {"O267": 1.793, "O236": 1.8, "O122": 1.807, "O138": 1.893}, "bond_angles_degrees": [87.1, 89.7, 106.2, 108.2, 110.2, 142.5]}, {"atom": "Al151", "bonds_angstrom": {"O208": 1.797, "O257": 1.817, "O218": 1.817, "O259": 1.836, "H271": 1.909}}, {"atom": "O122", "bonds_angstrom": {"Al192": 1.807, "Ga8": 2.026, "Ga13": 2.124, "Ga14": 2.163}, "bond_angles_degrees": [88.0, 95.0, 96.0, 96.6, 120.7, 143.4]}], "end": [{"atom": "H271", "bonds_angstrom": {"O122": 0.975}}, {"atom": "Al185", "bonds_angstrom": {"O208": 1.895, "O254": 1.968, "O127": 1.974, "O135": 2.101, "Al192": 2.826}}, {"atom": "Al192", "bonds_angstrom": {"O267": 1.8, "O236": 1.831, "O122": 1.892, "O138": 1.979, "Al185": 2.826}}, {"atom": "Al151", "bonds_angstrom": {"O208": 1.802, "O218": 1.821, "O257": 1.823, "O259": 1.85}, "bond_angles_degrees": [84.2, 85.6, 103.5, 112.6, 123.4, 124.0]}, {"atom": "O122", "bonds_angstrom": {"H271": 0.975, "Al192": 1.892, "Ga14": 2.184}, "bond_angles_degrees": [95.4, 114.3, 129.9]}]}, "near_atoms_in_HSE06_angstrom": {"start": {"H271": [0.82, -0.04, -1.05], "O122": [-0.67, -0.64, 1.04], "Al192": [-0.16, -1.76, -0.28], "Al185": [2.43, 0.4, -0.27], "O127": [1.56, 1.49, 1.03], "Ga13": [-0.26, 1.25, 1.93], "O135": [2.07, -1.09, 1.11], "O142": [-1.23, 2.32, 0.67], "Ga8": [0.48, -1.72, 2.31], "O236": [-1.52, -2.01, -1.44], "O238": [-2.49, 0.86, -1.38], "Al151": [1.14, 0.69, -2.79], "O267": [1.28, -2.51, -1.03], "O113": [0.9, -0.01, 3.2], "O138": [-0.15, -3.19, 0.95], "O218": [-0.23, 1.88, -2.7], "Ga5": [-2.92, 1.7, 0.28], "O208": [2.66, 1.18, -1.97], "Al160": [-2.84, -0.82, -1.87], "Ga14": [-2.54, -0.94, 2.09], "O104": [-1.85, 0.67, 2.97], "O147": [-3.63, 0.14, 0.93], "O257": [0.85, -0.97, -3.47], "O254": [3.69, -0.9, -0.89], "O116": [-1.27, -2.14, 3.14], "Al187": [1.58, -2.44, -2.78], "O139": [4.06, 0.83, 1.09], "Ga2": [1.07, -4.48, -0.01]}, "top, those over 0.1 Å from the start": {"H271": [0.0, 0.0, 0.0], "O122": [-0.58, -0.52, 0.83], "Al192": [-0.13, -1.84, -0.4], "Al185": [2.11, 0.24, -0.42], "Ga13": [-0.22, 1.35, 2.04], "Al151": [1.03, 0.62, -2.83], "O267": [1.31, -2.62, -1.07], "O208": [2.57, 1.1, -2.04], "Ga14": [-2.63, -0.92, 2.14], "O257": [0.79, -1.05, -3.52], "O116": [-1.25, -2.05, 3.07], "O139": [4.27, 0.86, 1.31]}, "end, those over 0.1 Å from the start": {"H271": [-0.98, 0.21, 0.17], "O122": [-0.87, -0.54, 0.79], "Al192": [-0.03, -1.68, -0.46], "Al185": [2.06, 0.22, -0.44], "Ga13": [-0.22, 1.37, 2.09], "Ga8": [0.58, -1.8, 2.32], "Al151": [1.03, 0.56, -2.83], "O267": [1.33, -2.68, -1.08], "O138": [-0.12, -3.07, 0.94], "O208": [2.56, 1.1, -2.04], "O257": [0.8, -1.09, -3.55], "O116": [-1.23, -2.04, 3.08], "O139": [4.25, 0.87, 1.31]}}, "run_times": ["r²SCAN relaxation in our DFT code (270 atoms): 60 s on 16 vCPUs (AMD EPYC).", "r²SCAN single point with a search for lower states in our DFT code, 4 runs (270 atoms): 108 to 512 s each on 16 vCPUs (AMD EPYC, Intel Xeon).", "sketches of the reaction's routes from a model of springs: 5 s on 2 vCPUs (Intel Xeon).", "searches for saddles and their ends with a learned potential, and not DFT (270 atoms): 28 s on one shared H100.", "r²SCAN single point in our DFT code, 4 runs (270 atoms): 38 to 85 s each on 16 vCPUs (AMD EPYC, Intel Xeon, Intel Xeon 6975P-C).", "r²SCAN relaxation of a reaction's end in our DFT code, 8 runs (270 atoms): 100 to 427 s each on 16 vCPUs (AMD EPYC, AMD EPYC 9755, Intel Xeon, Intel Xeon 6975P-C, Intel Xeon Platinum 8259CL, Intel Xeon Platinum 8488C).", "r²SCAN elastic band in our DFT code (270 atoms): 645 s on 16 vCPUs (AMD EPYC).", "HSE06 relaxation in our DFT code (270 atoms): 278 s on 16 vCPUs (AMD EPYC).", "HSE06 single point with a search for lower states in our DFT code (270 atoms): 558 s on 32 vCPUs (AMD EPYC).", "HSE06 relaxation of a reaction's end in our DFT code (270 atoms): 263 s on 16 vCPUs (AMD EPYC).", "HSE06 relaxation of a reaction's end in our DFT code (270 atoms): 14 s on one H100.", "HSE06 elastic band in our DFT code (270 atoms): 85 s on one H100.", "HSE06 single point with a search for lower states in our DFT code, 3 runs (270 atoms): 36 s each on one H100.", "HISS single point with a search for lower states in our DFT code, 3 runs (270 atoms): 51 to 54 s each on one H100.", "HISS single point with a search for lower states in our DFT code (270 atoms): 734 s on 32 vCPUs (AMD EPYC).", "r²SCAN displacements of hydrogen in our DFT code, 3 runs (270 atoms): 178 to 225 s each on 16 vCPUs (AMD EPYC, Intel Xeon)."]}